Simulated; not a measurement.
{"step": "Ti(C6H6)2* → Ti(C6H6)* + C6H6*", "covered_by": "C6H6*, 3 in the cell, or 1.7 a nm²", "abbreviations": {"C6H6": "benzene, C6H6"}, "face": "C54-TiSi₂(111)", "about": "Part of a network of reactions for the thermal atomic layer deposition of TiSi2 on itself. The slab was cut from the crystal at rev-vdW-DF2's lattice (a = 4.805, b = 8.267, c = 8.541 Å), and is 6.9 Å thick, with its lowest 42% of atoms held and Si outermost. In rev-vdW-DF2 it had the lowest surface energy of 26 endings of 9 low-index faces that aren't polar, each in its smallest cell, at chemical potentials midway between those of the film's equilibria with its two neighbouring solids. In rev-vdW-DF2's tests of this slab with Cl, CO and an adatom, a finer k-mesh than the energies' moved an energy of adsorption by up to 0.01 eV (1.1%), a wider cell (where the site was the same) by 0.006 eV (0.5%), and more held layers by 0.04 eV (3.5%), where the percentages are of those energies' mean size. The film is taken to be this form of the crystal, though it may grow in another, or be amorphous.", "method": "Plane-wave PAW DFT in our DFT code. rev-vdW-DF2 made the structures and vibrations, from starts that learned potentials proposed, and r²SCAN+rVV10, optB88-vdW and RPBE are single points on those structures. optB88-vdW is close kin to rev-vdW-DF2, so their agreement shows little. RPBE has no dispersion, so it binds large fragments too weakly, to the slab and to each other. A star marks what is adsorbed. Energies are electronic, with no zero-point energy unless they say so. PET-MAD ran with D3 dispersion. The slab is Ti32Si64, with its lowest 40 atoms held, in a cell of 1.82 nm² by 27.5 Å, with a dipole correction. Its k-mesh is 2×2 shifted for structures and 2×2 shifted for energies, which are extrapolated from a Gaussian smearing of 0.2 eV. Each energy had a search for lower electronic states. rev-vdW-DF2's also tested for a magnet, and the other methods have spin only where it found one. In a bond or a structure the slab's atoms are marked (s) and the layer's (l), and z is from the slab's highest atom under the layer alone. Atoms count as bonded within 1.22 times the sum of their covalent radii plus 0.1 Å, and hollows of different stacking aren't told apart. Wavenumbers are with the slab held still, so by the reduced mass the stretch of a bond to one of its atoms is too low, by up to about half where that atom is much the lighter. The layer is held still too, so the stretch of a heavy atom's bond to one of its light atoms can be several times too low. The layer's copies are spectators, and whatever the equation names is added to them. Every structure has that same count, which stay whole on the slab but are arranged anew, and its energy is taken against the layer alone, as its own search arranged it, which needn't be the lowest way. What is added can squeeze the spectators into the rest of a small cell, which can cost more than on a wide face at this coverage. Only a metal atom that is added, bare or in a complex, may bond to spectators, and not if one of its ligands is their like. Any other bond to one counts as another species, and so as another step. Whether such a layer would form, or last at a process's temperature, isn't tested here. Each reactant and product is at its lowest found, in a cell of its own with the whole layer. But Ti(C6H6)2* was sought by landing the free molecule, so a lower form may lie behind a barrier. A path may pass through such a form, and the values still count from the given one.", "the_layer_alone_in_rev-vdW-DF2": {"copies_by_their_bonds": {"no bond to the slab": 3}}, "search": "The learned potential PET-MAD began 32 scans, tried tops in 80 further arrangements of the spectators, and refined the lowest. DFT tried 3 of its lowest paths, and a lower one may exist. Moves between sites, of the spectators too, are taken to be faster than the step.", "known_errors": ["Against 15 barriers of small molecules on Ru, Rh, Ir and NiAl, derived from measurements (three are those of functionals that match molecular beams, one of them RPBE), the mean absolute error was 0.41 eV (46% of the mean size) in rev-vdW-DF2, 0.50 (55%) in r²SCAN+rVV10, 0.35 (39%) in optB88-vdW and 0.16 (18%) in RPBE. On average rev-vdW-DF2 put the 7 from the gas 0.56 eV (77%) too low, the 5 splittings on the surface 0.29 eV (31%) too low and the 3 recombinations 0.28 eV (22%) too high. In rev-vdW-DF2, 29 differences between them of over 0.2 eV (0.87 on average) were 58% off, and 86% had the right sign. So rev-vdW-DF2 missed our pass mark (0.2 eV and 25%, with differences under 50% off and 85% right in sign). RPBE met it. Trends between faces are barely tested. No measured case had a halogen, a precursor or a large ligand, or was on Mo or a silicide.", "In all 26 whole reactions that were checked against tabulated enthalpies (of metal halides, carbonyls and RuO₄), all four methods put the way from the gaseous precursor to the film too far uphill, by a mean 1.6 to 1.9 eV a molecule (47% to 57% of the mean size). Their spread doesn't show this error, and how it's shared among the steps is unknown.", "That check is of clean faces. Among spectators only two values were checked, water's binding among O on Ru and CO's barrier to burning among O on Rh (with 0.44 of a layer, against the measured 0.5), and the mean absolute error was 0.18 eV (20% of the mean size) in rev-vdW-DF2, 0.33 (37%) in r²SCAN+rVV10, 0.18 (21%) in optB88-vdW and 0.27 (30%) in RPBE. These are too few for a pass.", "A lower arrangement may exist. A fragment that is no step's reactant has seldom had such a start.", "It found one for 1 of the 2 that had none.", "In 14 random cases with no spin in the narrower cells, VASP's r²SCAN+rVV10 gave the saddles' heights over their two ends within 0.008 eV of this program's on average (1.0% of their mean size), and 0.04 eV at worst."], "outcome": "On the lowest proposed path DFT couldn't converge this step's saddle, so the barrier is only an estimate, which may be too high or too low. The top is no stationary point: DFT relaxed it with its reacting coordinates held where PET-MAD's path was highest, and with springs on any other bond within the adsorbate that was about to part. Its distances from the slab were held too, as a first relaxation slid away from that point or was otherwise unsound. ", "top_above_the_reactants_eV": {"clean": {"rev-vdW-DF2": 0.8, "r²SCAN+rVV10": 0.65, "optB88-vdW": 0.72, "RPBE": 0.62}}, "top_above_the_free_molecule_eV": {"clean": {"rev-vdW-DF2": -0.26, "r²SCAN+rVV10": -0.51, "optB88-vdW": -0.44, "RPBE": 0.86}}, "in_rev-vdW-DF2": {"apart": {"Ti(C6H6)2*": "Ti to 1 Si"}, "at_the_top": {"bonds_to_the_slab_Å": {"Ti1–Si(s)": [2.65]}, "own_bonds_Å": {"Ti1–C2": 2.5, "C2–C4": 1.4, "C4–C6": 1.4, "C6–C8": 1.42, "Ti1–C10": 2.47, "C8–C10": 1.4, "Ti1–C12": 2.31, "C2–C12": 1.42, "C10–C12": 1.42, "Ti1–C14": 2.32, "Ti1–C16": 2.33, "C14–C16": 1.41, "Ti1–C18": 2.36, "C16–C18": 1.41, "Ti1–C20": 2.32, "C18–C20": 1.42, "Ti1–C22": 2.37, "C20–C22": 1.42, "Ti1–C24": 2.36, "C14–C24": 1.42, "C22–C24": 1.41}, "bader_charge_e": 0.53, "bader_charges_e": {"Ti1": 1.31, "C2": -0.12, "C4": -0.04, "C6": -0.04, "C8": -0.06, "C10": -0.12, "C12": -0.19, "C14": -0.14, "C16": -0.13, "C18": -0.12, "C20": -0.15, "C22": -0.14, "C24": -0.14}, "work_function_eV": {"the_layer_alone": 4.35, "with_it": 3.63}, "moment_of_the_cell_μB": 0.7, "wavenumbers_cm-1": "216i 39 42 51 63 68 93 96 108 164 173 224 235 289 320 330 351 374 412 569 581 587 591 597 651 694 717 780 796 804 813 825 871 878 910 930 949 960 964 988 995 997 999 1007 1015 1091 1114 1118 1131 1135 1140 1313 1316 1325 1371 1416 1420 1427 1431 1434 1441 1475 1500 3044 3067 3076 3086 3087 3088 3089 3092 3098 3105 3106 3116", "to_the_nearest_spectators_Å": ["H11–H(l) 2.32", "C14–H(l) 2.86", "C2–H(l) 2.98"]}}, "notes": ["Ti(C6H6)2* is bound differently on the clean face (Ti to 1 Si), so the two faces' values are of unlike states.", "On the clean face, the saddle's mode hardly changes the reacting Ti–C distance, so it's mainly another motion, such as a turn, a slide or an approach to the slab.", "In RPBE the reactant lies above the free molecule at this structure, so barriers and rates from that state mean little there."], "doubts": ["The barrier to getting through the layer from the gas has no estimate here, and may be what limits this step."], "run_times": ["a search for a fragment's layers with the learned potential PET-MAD (192 atoms): 5,663 s on 16 vCPUs (AMD EPYC).", "anneals by molecular dynamics, and relaxations with a learned potential, and not DFT (132 atoms): 143 s on one shared H100.", "relaxations with a learned potential, and not DFT (132 atoms): 3 s on one shared H100.", "rev-vdW-DF2 relaxation of a slab in our DFT code, 4 runs (132 atoms): 192 to 464 s each on 16 vCPUs (AMD EPYC).", "rev-vdW-DF2 single point on a slab in our DFT code, with a search for lower electronic states, 4 runs (132 to 157 atoms): 64 to 706 s each on 16 vCPUs (AMD EPYC, Intel Xeon).", "a search for a fragment's poses with the learned potential PET-MAD (121 atoms): 1,454 s on 16 vCPUs (AMD EPYC).", "a search for a step's saddles with the learned potential PET-MAD, 2 runs (121 to 157 atoms): 2,450 to 4,840 s each on 16 vCPUs (AMD EPYC, Intel Xeon).", "a search for a fragment's poses among spectators with the learned potential PET-MAD (157 atoms): 912 s on 16 vCPUs (Intel Xeon).", "rev-vdW-DF2 search for a saddle and its ends in our DFT code, with the learned potential PET-MAD choosing the steps, 2 runs (157 atoms): 8,273 to 9,241 s each on 16 vCPUs (Intel Xeon).", "r²SCAN+rVV10 single point on a slab in our DFT code, with a search for lower electronic states, 2 runs (132 to 157 atoms): 152 to 851 s each on 16 vCPUs (AMD EPYC, Intel Xeon).", "optB88-vdW single point on a slab in our DFT code, with a search for lower electronic states, 2 runs (132 to 157 atoms): 104 to 335 s each on 16 vCPUs (Intel Xeon).", "RPBE single point on a slab in our DFT code, with a search for lower electronic states, 2 runs (132 to 157 atoms): 34 to 143 s each on 16 vCPUs (AMD EPYC).", "rev-vdW-DF2 relaxation of a held top in our DFT code, with the learned potential PET-MAD choosing the steps, 2 runs (157 atoms): 596 to 819 s each on 16 vCPUs (AMD EPYC, Intel Xeon).", "rev-vdW-DF2 force constants of an adsorbate by finite differences in our DFT code, 5 runs (157 atoms): 992 to 4,356 s each on 16 vCPUs (AMD EPYC, Intel Xeon)."]}